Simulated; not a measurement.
{"formula": "Cs2Li3I5", "space_group": "C2/m", "property": "phonon spectrum", "method": {"name": "harmonic phonons by finite displacements in r²SCAN+rVV10", "program": "The DFT code for the forces and phonopy 4.13 for the interpolation, with our own scripts for the force constants and sums", "known_error": "In our tests of r²SCAN on insulators without moments, the highest optical frequency at Γ, without any longitudinal shift, was typically 1.3% from the measured one (91 crystals) and the entropy at 298 K 1.2% (62), with nine in ten within about 6 and 4%, but one soft polar mode was 30% too low."}, "notes": ["The force constants are from frozen waves at 6 distinct wavevectors, on a superlattice that is at least 9 Å across.", "The LO–TO splitting is from Born charges and ε∞ found by perturbation theory with r²SCAN.", "The optical frequencies at Γ are without the shift of the longitudinal modes.", "On a superlattice under 10 Å across the displacements may be off by 5% or more, since it has few of the long waves on which they rest.", "The sums over the modes are given whether or not the crystal survives to each temperature, and leave out anharmonicity and thermal expansion.", "An instability between the calculated wavevectors could be missed, as could a weak one to a uniform strain.", "The Debye temperature is that of a Debye spectrum with the same mean frequency, and can lie far from the usual one, which rests on the sound waves.", "The dispersion's lines are in the reciprocal axes of the conventional cell, and run from Γ up to the wave that doubles the primitive cell. A point with * is interpolated, which is least sure for the lowest branches, and can make a real mode imaginary. At ζ = 0 the longitudinal modes have their shift for that direction. On a superlattice under 10 Å across, a low mode with * can be off by half or more, as one was in our test of HfVGe.", "Wavevectors q are in the reciprocal axes of the conventional cell.", "The values leave out spin–orbit coupling.", "The remaining notes are on the crystal's structure and ground state.", "The gap of a halide in r²SCAN+rVV10 is typically 25 to 35% too narrow, by our tests.", "With spin–orbit coupling a gap in r²SCAN+rVV10 is usually too narrow, so it needn't be nearer the real one than the gap without."], "values": {"has_imaginary_modes": false, "highest_frequency_cm-1": 334, "optical_frequencies_at_gamma_cm-1": [29, 32, 35, 40, 42, 46, 48, 52, 57, 58, 59, 60, 66, 68, 75, 82, 83, 88, 107, 127, 168, 281, 282, 284, 301, 309, 312], "highest_longitudinal_frequency_at_gamma_cm-1": 334, "frequencies_at_zone_boundary_cm-1": {"q = (0, 0, 1/2)": [18, 20, 23, 24, 32, 36, 38, 40, 50, 52, 53, 54, 56, 57, 60, 66, 72, 76, 77, 82, 94, 106, 139, 190, 281, 284, 295, 303, 304, 325], "q = (1, 0, 1/2)": [20, 26, 27, 30, 33, 37, 37, 40, 41, 43, 47, 51, 57, 60, 62, 67, 73, 75, 77, 87, 92, 107, 132, 185, 281, 284, 289, 300, 308, 329], "q = (1/2, 1/2, 0)": [25, 32, 34, 35, 39, 43, 46, 47, 50, 54, 55, 58, 63, 64, 67, 71, 72, 76, 81, 82, 88, 97, 130, 164, 274, 289, 289, 307, 310, 322], "q = (1, 0, 0)": [25, 27, 29, 31, 33, 33, 34, 36, 43, 46, 49, 55, 57, 58, 61, 63, 68, 74, 83, 90, 92, 107, 141, 178, 281, 284, 285, 301, 308, 333], "q = (1/2, 1/2, 1/2)": [28, 28, 31, 38, 39, 42, 42, 47, 50, 54, 57, 57, 64, 65, 65, 68, 72, 77, 82, 88, 89, 93, 130, 161, 274, 292, 294, 302, 314, 317]}, "dispersion_cm-1": {"(ζ, 0, 0)": {"ζ = 0": [0, 0, 0, 29, 35, 35, 39, 42, 46, 48, 52, 58, 59, 60, 61, 66, 69, 75, 83, 86, 92, 107, 140, 169, 281, 282, 284, 301, 309, 334], "ζ = 1/2*": [15, 17, 25, 29, 30, 37, 37, 40, 45, 46, 51, 53, 55, 58, 64, 67, 74, 74, 79, 87, 94, 107, 141, 174, 281, 283, 284, 302, 308, 333], "ζ = 1": [25, 27, 29, 31, 33, 33, 34, 36, 43, 46, 49, 55, 57, 58, 61, 63, 68, 74, 83, 90, 92, 107, 141, 178, 281, 284, 285, 301, 308, 333]}, "(0, ζ, 0)": {"ζ = 0": [0, 0, 0, 29, 32, 35, 41, 42, 46, 48, 54, 57, 58, 59, 60, 69, 69, 75, 82, 83, 88, 127, 150, 168, 282, 284, 301, 309, 309, 312], "ζ = 1/2*": [26, 32, 33, 34, 39, 43, 44, 48, 51, 55, 56, 62, 62, 63, 65, 66, 74, 78, 81, 82, 87, 97, 130, 164, 274, 289, 289, 306, 310, 321], "ζ = 1": [25, 27, 29, 31, 33, 33, 34, 36, 43, 46, 49, 55, 57, 58, 61, 63, 68, 74, 83, 90, 92, 107, 141, 178, 281, 284, 285, 301, 308, 333]}, "(0, 0, ζ)": {"ζ = 0": [0, 0, 0, 29, 35, 36, 39, 42, 46, 52, 55, 58, 58, 59, 60, 66, 69, 75, 83, 84, 88, 107, 138, 191, 281, 284, 297, 301, 309, 317], "ζ = 1/4*": [11, 11, 20, 27, 31, 36, 38, 42, 48, 52, 53, 57, 57, 58, 59, 66, 72, 75, 79, 83, 92, 107, 138, 191, 281, 284, 296, 302, 306, 322], "ζ = 1/2": [18, 20, 23, 24, 32, 36, 38, 40, 50, 52, 53, 54, 56, 57, 60, 66, 72, 76, 77, 82, 94, 106, 139, 190, 281, 284, 295, 303, 304, 325]}}, "density_of_states": {"bin_width_cm-1": 20, "percent_of_modes": [2, 19, 22, 19, 9, 1, 3, 2, 2, 0, 0, 0, 0, 1, 9, 9, 1]}, "mean_frequency_cm-1": 111, "mean_frequency_by_element_cm-1": {"Cs": 53, "Li": 238, "I": 58}, "debye_temperature_of_the_mean_frequency_K": 214, "widest_gap_cm-1": 78, "branch_groups": [{"branches": 24, "range_cm-1": [0, 196], "kinetic_energy_percent": {"I": 62, "Cs": 25, "Li": 13}}, {"branches": 6, "range_cm-1": [274, 334], "kinetic_energy_percent": {"Li": 97}}], "zero_point_energy_meV_per_atom": 20.7, "vibrational_free_energy_meV_per_atom": {"50 K": 18, "100 K": 8, "200 K": -27, "298 K": -73, "600 K": -257, "1000 K": -562}, "vibrational_entropy_J_per_K_mol_atoms": {"50 K": 13.2, "100 K": 25.3, "200 K": 40.1, "298 K": 49.5, "600 K": 66.6, "1000 K": 79.3}, "isochoric_heat_capacity_J_per_K_mol_atoms": {"50 K": 15.0, "100 K": 19.6, "200 K": 23.0, "298 K": 24.0, "600 K": 24.7, "1000 K": 24.8}, "isochoric_specific_heat_at_298_K_J_per_g_K": 0.26, "mean_on_site_force_constant_N_per_m": {"Cs": 26, "Li": 26, "I": 34}, "rms_displacement_along_one_axis_at_298_K_Å": {"Cs": 0.184, "Li": 0.225, "I": 0.184}, "rms_displacement_along_one_axis_at_0_K_Å": {"Cs": 0.053, "Li": 0.114, "I": 0.054}, "rms_displacement_by_axis_at_298_K_Å": {"Cs": {"a": 0.174, "b": 0.176, "c": 0.208}, "Li": {"a": 0.241, "b": 0.214, "c": 0.218}, "I": {"a": 0.179, "b": 0.187, "c": 0.181}}}, "structure": {"cell": {"a": 16.652, "b": 4.653, "c": 10.834, "beta": 115.58}, "sites": [["Cs", "4i", 0.1841, 0, 0.7256], ["Li", "2a", 0, 0, 0], ["Li", "4i", 0.4489, 0, 0.7071], ["I", "2d", 0, 0.5, 0.5], ["I", "4i", 0.1418, 0, 0.3079], ["I", "4i", 0.3972, 0, 0.0588]], "relaxed_in": "r²SCAN+rVV10", "starting_structure": "a calculated one from the Materials Project"}, "ground_state": {"method": "r²SCAN+rVV10", "program": "dft", "energy_above_hull_meV_per_atom": 0, "magnetic_order": "none"}, "notes_on_the_results": {"notes": ["The zone's boundary is listed only where a wave doubles the cell. The softest mode there has 61% of its kinetic energy on I and 39% on Cs, and moves the atoms mostly along b."]}, "run_times": {"this_property": ["r²SCAN+rVV10 single point, 25 runs (10 atoms, 48 k-points): 17 to 35 s each on 4 vCPUs (AMD EPYC), summing to 11 min.", "r²SCAN+rVV10 single point, 67 runs (20 atoms, 24 k-points): 12 to 22 s each on 16 vCPUs (AMD EPYC), summing to 17 min.", "r²SCAN DFPT permittivity and Born charges with their ground state (10 atoms, 30 k-points, further k-points of its own for the field's response): 32 s on 16 vCPUs (AMD EPYC).", "phonopy, phonon spectrum and thermal properties from given force constants (10 atoms): 3 s on 4 vCPUs (AMD EPYC).", "phonopy, phonon density of states from given force constants (10 atoms): 3 s on 4 vCPUs (AMD EPYC).", "phonopy, phonon dispersion from given force constants (10 atoms): 2 s on 4 vCPUs (AMD EPYC).", "Together these used 5.4 vCPU-hours."]}}